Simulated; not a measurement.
{"formula": "CdZnSe2", "space_group": "Cm", "property": "point defect", "of": {"defect": "Cd on Zn's site", "site": ["Zn", "2a", 0.7485, 0, 0.2447]}, "method": {"name": "DD-RSH-CAM supercell at one k-point, with the atoms held where r²SCAN+rVV10 left them after a search in PBEsol, and corrected for its size", "program": "VASP 6.6.1, with our DFT code for the band gap and the permittivities, and pydefect 0.10.1 for the correction", "known_error": "This sort of defect wasn't checked systematically, but donors' levels deeper than 0.1 eV were 0.4 eV from measured ones on average, and anion vacancies' 0.2 eV."}, "notes": ["Charges from +2 to −2 were calculated, in a supercell of 48 atoms whose images lie 11.0 Å apart. There, at one mean-value k-point, away from Γ, VASP relaxed 15 defect structures with PBEsol, and then, with r²SCAN+rVV10, the best at each charge that the defect held. A relaxation stops, often at its first step in the second functional, once it is predicted to gain under 4 meV more in the first or 8 meV in the second, and that gain is counted. One that runs out of steps may have up to 50 meV left. The size correction (after Kumagai and Oba) uses a static permittivity of 9.7 to 9.8 by axis. Of two sites it is on the one that is lowest at a charge of 0, by 0.00 eV in PBEsol. Its other charges were started only there, and on another site its levels may differ.", "An electron that might trap itself beside it wasn't sought. Only the nearest neighbours are listed, so longer bonds may be left out.", "The remaining notes are on the crystal's structure and ground state.", "The gap in r²SCAN+rVV10 is typically 20 to 30% too narrow, by our tests."], "values": {"host_band_gap_eV": 2.39, "stable_charges": [0], "transition_levels": []}, "structure": {"cell": {"a": 13.726, "b": 4.123, "c": 7.23, "beta": 99.62}, "sites": [["Cd", "2a", 0, 0, 0], ["Cd", "2a", 0.2438, 0, 0.7335], ["Zn", "2a", 0.4926, 0, 0.484], ["Zn", "2a", 0.7485, 0, 0.2447], ["Se", "2a", 0.1949, 0, 0.0709], ["Se", "2a", 0.4381, 0, 0.7878], ["Se", "2a", 0.6731, 0, 0.5285], ["Se", "2a", 0.9295, 0, 0.3179]], "relaxed_in": "r²SCAN+rVV10", "starting_structure": "a calculated one from the Alexandria database"}, "ground_state": {"method": "r²SCAN+rVV10", "program": "our DFT code", "energy_above_hull_meV_per_atom": 10, "magnetic_order": "none"}, "notes_on_the_results": {"notes": ["VASP then ran DD-RSH-CAM on one of the defect's structures and on the perfect cell, with the atoms held. Those are the states that were stable in r²SCAN or might become so, and the hybrid hasn't tested any other charge. The valence-band top is the perfect cell's highest level, moved by r²SCAN's step from its k-point to the true top, and the gap of 2.4 eV is DD-RSH-CAM's by our DFT code. DD-RSH-CAM's share of exact exchange falls from 100% at short range to 15% at long range, which is the inverse of the crystal's electronic permittivity, and is half way between at 0.4 Å.", "The defect is neutral at every Fermi level, with no level found in the gap. No positive state was found to be stable in the gap. No negative state was found to be stable in the gap.", "Counting from the valence-band top, the study from r²SCAN+rVV10's energies, in HSE06's gap of 1.8 eV, has no level in the gap.", "At a charge of 0, it has 4 Se at 2.61 Å, where Zn had 4 Se at 2.46 Å.", "The remaining notes are on the crystal's structure and ground state.", "Another structure of this formula, one built by analogy in space group I-42d, lies 5 meV per atom below the crystal."]}, "run_times": {"this_property": ["Our DFT code, r²SCAN DFPT permittivity and Born charges with their ground state (8 atoms, 128 k-points, 363-point k-mesh for the density and further k-points of its own for the field's response): 1.7 min on 16 vCPUs (AMD EPYC).", "Our DFT code, RPA@r²SCAN dielectric matrix at one q-point with its ground state (8 atoms, 4 k-points, 842 empty bands, 150 eV screening cutoff): 24 s on 16 vCPUs (AMD EPYC).", "Our DFT code, DD-RSH-CAM single point (8 atoms, 80 k-points): 2.6 min on 16 vCPUs (AMD EPYC).", "Our DFT code, r²SCAN single point, 2 runs (8 atoms): 9 s (48 k-points) and 24 s (200 k-points) on 4 vCPUs (AMD EPYC).", "Our DFT code, r²SCAN single point with band energies, 3 runs (8 atoms): from 8 s (48 k-points, bands at 5 k-points) to 26 s (48 k-points, bands at 108 k-points) on 4 vCPUs (AMD EPYC), summing to 51 s.", "Our DFT code, HSE06 single point (8 atoms, 80 k-points): 1.8 min on 16 vCPUs (AMD EPYC).", "Our DFT code, r²SCAN DFPT Γ-point phonons, permittivity and Born charges with their ground state (8 atoms, 128 k-points, 363-point k-mesh for the density and further k-points of its own for the field's response): 2.2 min on 16 vCPUs (AMD EPYC).", "pydefect, finite-size charge corrections, 14 runs: 2 to 3 s each on 4 vCPUs (Intel Xeon), summing to 31 s.", "Its runs, timed or not, include those on the perfect crystal, and the semilocal search for the defect's structures."]}}